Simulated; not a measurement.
{"title": "Selective deposition: a molecule's loss from a full layer of Et₂S [diethyl sulfide] on bare Cu(111), by heat", "notation": "A star marks what is bound to the surface. Where an atom or a bond is called the face's, it may be the layer's.", "scope": "Only a few sorts of loss were searched, and “the by-product” is whatever leaves the layer. The molecule's going back as it came isn't among them.", "series": [{"series": "Selective deposition: a molecule's loss from a layer of Et₂S [diethyl sulfide] on each surface, by heat", "what_changes": "the surface"}, {"series": "Selective deposition: a molecule's loss from a layer of each inhibitor on bare Cu(111), by heat", "what_changes": "the inhibitor"}], "method": {"slab": "The slab was cut from the bulk crystal, with 4 atomic layers. The lowest 2 are held at the bulk's places. Its pattern was then repeated in a wider cell. It carries a layer of C₄H₉S from Et₂S, held by S–Cu and C–Cu bonds (Et₂S → C₄H₉S* + ½ H₂), with 4 in the cell, or 2.7 per nm². Learned potentials proposed that packing, and it's full by our own criterion. For each sort of loss up to three molecules were tried, from the half that the potential finds better held (or the nearest pairs, for a disulfide), and the easiest is given. A weaker one may go sooner, and the last ones later. For this record DFT relaxed all but the 54 held atoms of the slab's 164 (Cu₁₀₈C₁₆H₃₆S₄), in a periodic cell of 13.08 by 13.08 Å at 120° (1.48 nm²) that is 27.5 Å high.", "dft": "Plane-wave PAW DFT, with a cutoff of 510 eV (around which the plane waves fade out), a 2×2 mesh of k-points shifted from Γ by 0.5 and 0.5 of a step, Gaussian smearing of 0.2 eV and a dipole correction. Each gas is one molecule in a box, at the same cutoff. Structures were converged on r²SCAN+rVV10's own forces, to 0.03 eV/Å unless a doubt says otherwise, by our optimiser, in which a learned potential only chooses the next point. Each energy is then a single point with a search for lower electronic states, magnetic ones included. The values in optB88-vdW, rev-vdW-DF2 and RPBE are such single points on r²SCAN+rVV10's structures, and not those methods' own minima or saddles. RPBE has no dispersion term, so can put a state that dispersion binds, as it does a large adsorbed molecule, far too high.", "search_for_reactions": "The sorts of reaction were chosen by rule, from the molecule's groups and the face's sites. Each was searched with the potential PET-MAD (PET-MAD-S 1.6, learned from r²SCAN without spin), with D3(BJ) added, from many conformers at a few sites of each kind, by climbing from half-made bonds and by driving them. DFT followed the likeliest paths of the likeliest sorts, going by their tops and by how firmly their products are held. A product is its own path's, and a lower one may lie at another site. A saddle has a negative curvature in DFT, and was followed down on both sides. No barrier was searched for between the layer and a path's own start. A lower path, or another reaction altogether, may exist.", "warnings": "The optimiser's points go through the program's interface for dynamics, which can warn of a trajectory's energy whenever the search jumps to an unrelated structure. A real change of electronic state at a given structure shows against its single point, and is then listed as a doubt.", "states": "All of these are r²SCAN+rVV10's, unless a key names another method. An atom's number is its place in the cell, and a bonded neighbour is any atom within about 1.3 times the sum of the covalent radii, which at a saddle can be a mere contact. Energies count from the surface before the step, with any arriving gas far away. An imaginary wavenumber is from DFT's curvature along a direction that the optimiser's model gave, so its size is a lower limit. Where a molecule has no bound empty level, its LUMO is a state of its box. The dipole is the whole cell's, and is positive where its positive end is on top. Lists of vibrations hold the other atoms still, and so can give a smaller imaginary one. Positions are those of the molecule and the atoms that hold it, with the vacuum along +z."}, "known_errors": ["This method's transition states missed our check against measurements: r²SCAN+rVV10 put 18 of 19, mostly of small molecules on silicon and metals, lower against the gas than experiments do, and was off by 0.38 eV on average (76% of their mean size, or 3.7 decades in a rate at 250 °C), and rev-vdW-DF2 by 0.30 eV (59%). A second check judged r²SCAN+rVV10's mean errors by pass marks that we fixed beforehand. Its measurements are mostly of small molecules, and its desorptions mostly of weakly bound ones, near 200 K. The 55 free-energy barriers to desorption from metals were 22% off, mostly too high, which passes, but is no better than guessing one value for all (rev-vdW-DF2 was 30% off, mostly too low, and misses). Without Au and Ag r²SCAN+rVV10's error is 32%, which would miss. The 31 on bare oxides and graphite were 18% off, which passes (rev-vdW-DF2 was 29% off, and misses). The 20 prefactors of desorption were 1.5 decades off, mostly too high, which only just passes, but is no better than guessing one value for all. The 16 free-energy barriers to a first reaction on metals were 26% off, mostly too low, which misses (rev-vdW-DF2 was 26% off, mostly too low, and misses). The 14 free-energy barriers to a layer's decomposition on metals were 51% off, mostly too high, which misses, and is no better than guessing one value for all (rev-vdW-DF2 was 50% off, and misses). The worst was four times too high, in a perfect layer that left its fragments no free site, and 3 more layers gave no value. The 10 chances that a precursor reacts at a collision were 4.2 decades off, too high in 8, which misses, and is no better than guessing one value for all (rev-vdW-DF2 was 4.0 decades off, too high in 8, and misses). About half of those references are our estimates from the dose that saturates a face, whereas the calculation is for its best site. The 12 chances that H₂ or CH₄ reacts at a collision with a metal were 1.6 decades off, too high in 12, which passes (rev-vdW-DF2 was 1.0 decades off, too high in 10, and passes). The 43 full layers' densities were 27% off, which misses. On metals the outcome was right for 42 of 43 molecules that react on heating, and 18 of 27 that leave whole, which misses. Another 5 of its slowest cases hadn't ended. No rate was checked for a precursor of Mo, Ru or Hf, on a native oxide, or for any precursor on a layer.", "Outside the rates, energies are electronic ones, extrapolated to no smearing, with no zero-point, thermal or entropy terms and no spin–orbit coupling. They hold for this slab and coverage, and the slab's size wasn't varied for this case.", "The layer is one small, perfect patch, and its neighbours' rearranging adds noise to every energy. A molecule beside a gap, a step or an earlier loss may go much sooner. One that has made further bonds to the face or to its neighbours, which this layer leaves out, may go much later.", "These are calculated steps on ideal slabs, and no forecast of whether or where a film grows, even where the methods agree. A rule that we built on such steps called 22 of 50 published cases of selective deposition rightly (44%), where always saying “no selectivity” gets 25."], "doubts": ["Some of these results are doubtful; see the notes after them."], "reactions": [{"sort": "loss of a β hydrogen", "equation": "C₄H₉S* → C₄H₈S + H*", "reacting_bonds": {"where_the_path's_search_began": "with that hydrogen brought to a Cu atom bonded to nine Cu, for the first molecule that was tried", "bonds_to_break": ["C137–H142"], "pairs_that_the_search_drew_together": ["H142–Cu83"], "bonds_free_to_break_or_stay": ["C138–Cu94", "S139–Cu89"]}, "outcome": "One saddle was found on the path.", "values": [{"quantity": "energy of the highest saddle, from the surface before it", "eV": {"r²SCAN+rVV10": 1.18, "optB88-vdW": 1.29, "rev-vdW-DF2": 1.18, "RPBE": 1.19}, "agreement": "The slab's 3 methods with dispersion agree on the sign, and span 0.11 eV, or 9% of r²SCAN+rVV10's value. RPBE, without dispersion, has the same sign as r²SCAN+rVV10."}, {"quantity": "reaction energy with all the products on the surface, from the surface before it", "eV": {"r²SCAN+rVV10": 0.52, "optB88-vdW": 0.49, "rev-vdW-DF2": 0.49, "RPBE": 0.29}, "agreement": "The slab's 3 methods with dispersion agree on the sign, and span 0.03 eV, or 6% of r²SCAN+rVV10's value. RPBE, without dispersion, has the same sign as r²SCAN+rVV10."}, {"quantity": "reaction energy with the by-product in the gas, from the surface before it", "eV": {"r²SCAN+rVV10": 1.43, "optB88-vdW": 1.38, "rev-vdW-DF2": 1.22, "RPBE": -0.38}, "agreement": "The slab's 3 methods with dispersion agree on the sign, and span 0.21 eV, or 15% of r²SCAN+rVV10's value. RPBE, without dispersion, has the opposite sign to r²SCAN+rVV10."}, {"quantity": "desorption energy of the by-product, which includes the surface's relaxation afterwards, with no barrier searched for", "eV": {"r²SCAN+rVV10": 0.91, "optB88-vdW": 0.89, "rev-vdW-DF2": 0.73, "RPBE": -0.67}, "agreement": "The slab's 3 methods with dispersion agree on the sign, and span 0.18 eV, or 20% of r²SCAN+rVV10's value. RPBE, without dispersion, has the opposite sign to r²SCAN+rVV10."}], "states": [{"state": "the path's start", "is": "a minimum", "energy_eV": 0.04, "lengths_Å": {"C137–H142": 1.09, "H142–Cu83": 3.68, "C138–Cu94": 2.02, "S139–Cu89": 2.28}}, {"state": "the saddle", "is": "a saddle", "energy_eV": 1.18, "lengths_Å": {"C137–H142": 1.56, "H142–Cu83": 1.99, "C138–Cu94": 2.19, "S139–Cu89": 2.31}, "imaginary_wavenumber_per_cm": 1013, "bonded_neighbours_Å": {"Cu83": "9 Cu at 2.45 to 2.60", "Cu89": "S139 2.31, 9 Cu at 2.47 to 2.59", "Cu94": "H142 1.72, C138 2.19, C137 2.28, 9 Cu at 2.49 to 2.68", "C137": "H144 1.09, H143 1.09, C138 1.42, Cu94 2.28", "C138": "H145 1.09, C137 1.42, S139 1.77, Cu94 2.19", "S139": "C138 1.77, C140 1.83, Cu89 2.31", "H142": "Cu94 1.72"}, "bader_charges_e": {"Cu83": 0.03, "Cu89": 0.09, "Cu94": 0.18, "C137": -0.07, "C138": -0.29, "S139": 0.03, "H142": -0.15}, "work_function_eV": 2.99, "dipole_e_Å": 1.62}, {"state": "the path's end", "is": "a minimum", "energy_eV": 0.52, "lengths_Å": {"C137–H142": 2.9, "H142–Cu83": 1.73, "C138–Cu94": 3.27, "S139–Cu89": 2.38}, "bonded_neighbours_Å": {"Cu83": "H142 1.73, 9 Cu at 2.47 to 2.65", "Cu89": "S139 2.38, 9 Cu at 2.51 to 2.61", "Cu94": "H142 1.72, 9 Cu at 2.47 to 2.56", "C137": "H144 1.08, H143 1.08, C138 1.33", "C138": "H145 1.09, C137 1.33, S139 1.76", "S139": "C138 1.76, C140 1.82, Cu89 2.38", "H142": "Cu94 1.72, Cu83 1.73, Cu82 1.73"}, "bader_charges_e": {"Cu83": 0.08, "Cu89": 0.08, "Cu94": 0.09, "C137": -0.01, "C138": -0.19, "S139": 0.04, "H142": -0.31}, "work_function_eV": 3.11, "dipole_e_Å": 1.51, "other_bonds_since_the_reactants": "Cu82–H142 and Cu94–H142 formed"}, {"state": "the surface after the step", "is": "a minimum", "lengths_Å": {"H142–Cu83": 1.74}, "bonded_neighbours_Å": {"Cu83": "H142 1.74, 9 Cu at 2.48 to 2.65", "Cu89": "9 Cu at 2.47 to 2.51", "Cu94": "H142 1.71, 9 Cu at 2.49 to 2.59", "H142": "Cu94 1.71, Cu83 1.74, Cu82 1.74"}, "bader_charges_e": {"Cu83": 0.08, "Cu89": -0.05, "Cu94": 0.07, "H142": -0.32}, "work_function_eV": 3.37, "dipole_e_Å": 1.3, "other_bonds_since_the_reactants": "Cu82–H142 and Cu94–H142 formed"}, {"state": "the leaving gas", "is": "a molecule of C₄H₈S", "bonded_neighbours_Å": {"C137": "H144 1.08, H143 1.08, C138 1.33", "C138": "H145 1.09, C137 1.33, S139 1.74", "S139": "C138 1.74, C140 1.81"}, "bader_charges_e": {"C137": -0.02, "C138": -0.21, "S139": 0.09}, "homo_lumo_gap_eV": {"r²SCAN+rVV10": 4.7}}], "vibrations_at_its_top": {"method": "r²SCAN+rVV10, harmonic, with imaginary wavenumbers written as negative", "moving_atoms": "C4H9S", "zero_point_energy_less_the_reactants_eV": -0.18, "wavenumbers_per_cm": [3179, 3108, 3105, 3089, 3084, 3076, 3016, 2987, 1487, 1478, 1439, 1435, 1390, 1329, 1291, 1271, 1257, 1204, 1078, 1062, 1044, 1039, 974, 908, 767, 730, 654, 627, 422, 392, 366, 344, 271, 228, 177, 154, 114, 99, 94, 57, 42, -1018]}, "positions_Å": {"the saddle": "Cu83 -1.47 2.49 12.10; Cu89 -5.88 5.06 12.23; Cu94 -3.66 3.73 12.35; C137 -3.19 3.61 14.58; C138 -4.58 3.52 14.32; S139 -5.63 4.94 14.52; C140 -7.07 4.16 15.33; C141 -6.81 3.80 16.78; H142 -2.26 3.83 13.35; H143 -2.69 2.68 14.86; H144 -2.82 4.50 15.08; H145 -5.10 2.57 14.41; H146 -7.33 3.29 14.72; H147 -7.88 4.88 15.21; H148 -7.69 3.29 17.20; H149 -5.96 3.12 16.88; H150 -6.61 4.69 17.38", "the surface after the step": "Cu82 -1.49 4.98 12.15; Cu83 -1.52 2.50 12.15; Cu89 -5.83 5.01 12.13; Cu94 -3.66 3.76 12.19; H142 -2.23 3.75 13.13"}}], "rates": {"about": "Rates are by transition-state theory, from each named method's energies on r²SCAN+rVV10's structures, with a value for each temperature. The spread is the range of the methods' logarithms. rev-vdW-DF2 and optB88-vdW are close kin, so their agreement shows little. Gases are ideal, with their translation, rigid rotation, symmetry number and spin. Calculated vibrations are r²SCAN+rVV10's harmonic ones, of the whole molecule and of the surface's light atoms that it engages. A small imaginary one counts as real, and any under 50 cm⁻¹ is raised to that. Every site is taken to cover 0.2 nm², to match the calculated one, to ignore its neighbours and to trap each molecule that strikes it while it's empty. Desorption follows from that by detailed balance. “At once” marks a constant over kT/h, about 10¹³ s⁻¹, where this theory fails and no spread is given. A reaction's rate is how fast an unreacted site is converted for good, if that were its only reaction. A layer's group that leaves as a molecule counts as lost only once it's in the gas. Tunnelling, other conformers and a weakly bound molecule's free gliding are left out, so the spread isn't the whole error. These are single steps on an ideal face, and not rates of growth.", "celsius": [150, 250, 350, 450], "reactions": [{"equation": "C₄H₉S* → C₄H₈S + H*", "vibrations": "calculated", "over_its_transition_state": {"log10_prefactor_per_second_at_250_C": 13.3, "arrhenius_activation_energy_eV_at_250_C": {"r²SCAN+rVV10": 1.04, "rev-vdW-DF2": 1.05, "optB88-vdW": 1.15}, "log10_rate_constant_per_second": {"r²SCAN+rVV10": [1.0, 3.3, 5.0, 6.1], "rev-vdW-DF2": [0.9, 3.3, 4.9, 6.1], "optB88-vdW": [-0.4, 2.2, 4.0, 5.3], "spread": [1.4, 1.1, 1.0, 0.8]}}, "log10_reverse_rate_constant_per_second": {"r²SCAN+rVV10": [5.2, 6.6, 7.6, 8.3], "rev-vdW-DF2": [4.8, 6.3, 7.3, 8.1], "optB88-vdW": [3.6, 5.3, 6.5, 7.3], "spread": [1.6, 1.3, 1.1, 1.0]}, "desorption_of_its_by_product": {"log10_prefactor_per_second_at_250_C": 17.0, "arrhenius_activation_energy_eV_at_250_C": {"r²SCAN+rVV10": 0.82, "rev-vdW-DF2": 0.63, "optB88-vdW": 0.79}, "log10_rate_constant_per_second": {"r²SCAN+rVV10": [7.2, 9.1, 10.3, 11.2], "rev-vdW-DF2": [9.4, 10.9, 11.8, 12.5], "optB88-vdW": [7.5, 9.3, 10.5, 11.4], "spread": [2.2, 1.8, 1.5, 1.3]}}, "log10_rate_per_site_per_second": {"r²SCAN+rVV10": [1.0, 3.3, 5.0, 6.1], "rev-vdW-DF2": [0.9, 3.3, 4.9, 6.1], "optB88-vdW": [-0.4, 2.2, 4.0, 5.3], "spread": [1.4, 1.1, 1.0, 0.8]}}]}, "notes_on_the_results": {"doubts": ["Its molecules also rest on the face by a fully bonded N, O or S. Scissions at that atom weren't searched, so the layer may go far sooner than this."]}, "run_times": ["r²SCAN+rVV10 relaxation, with the learned potential PET-MAD choosing the steps, 2 runs (151 to 164 atoms): 166 to 396 s each on 16 vCPUs (AMD EPYC, Intel Xeon).", "r²SCAN+rVV10 single point, with a search for lower electronic states, 5 runs (151 to 164 atoms): 892 to 1,781 s each on 16 vCPUs (AMD EPYC, Intel Xeon).", "search for the step's paths with the learned potential PET-MAD and D3(BJ) (164 atoms): 1,895 s on 32 vCPUs (Intel Xeon).", "r²SCAN+rVV10 search for saddles and their ends in the DFT code, with the learned potential PET-MAD choosing the steps (164 atoms): 3,227 s on 16 vCPUs (AMD EPYC).", "r²SCAN+rVV10 relaxation of a molecule in the DFT code, with the learned potential PET-MAD choosing the steps (13 atoms): 27 s on 8 vCPUs (Intel Xeon).", "r²SCAN+rVV10 single point of a molecule in the DFT code, with a search for lower electronic states (13 atoms): 34 s on 8 vCPUs (AMD EPYC).", "rev-vdW-DF2 single point of a molecule in the DFT code, with a search for lower electronic states (13 atoms): 40 s on 8 vCPUs (Intel Xeon).", "optB88-vdW single point of a molecule in the DFT code, with a search for lower electronic states (13 atoms): 55 s on 8 vCPUs (Intel Xeon).", "RPBE single point of a molecule in the DFT code, with a search for lower electronic states (13 atoms): 25 s on 8 vCPUs (Intel Xeon).", "rev-vdW-DF2 single point, with a search for lower electronic states (164 atoms): 1,685 s on 16 vCPUs (Intel Xeon).", "optB88-vdW single point, with a search for lower electronic states (164 atoms): 1,594 s on 16 vCPUs (Intel Xeon).", "RPBE single point, with a search for lower electronic states (164 atoms): 779 s on 16 vCPUs (Intel Xeon).", "rev-vdW-DF2 single points on 3 structures in the DFT code, with a search for lower electronic states (164 atoms): 2,587 s on 16 vCPUs (Intel Xeon).", "optB88-vdW single points on 3 structures in the DFT code, with a search for lower electronic states (164 atoms): 3,022 s on 16 vCPUs (Intel Xeon).", "RPBE single points on 3 structures in the DFT code, with a search for lower electronic states (164 atoms): 1,430 s on 16 vCPUs (AMD EPYC).", "r²SCAN+rVV10 force constants by finite differences in the DFT code, 4 runs (151 to 164 atoms): 327 to 11,047 s each on 16 vCPUs (AMD EPYC, Intel Xeon).", "r²SCAN+rVV10 force constants by finite differences in the DFT code (13 atoms): 1,198 s on 8 vCPUs (Intel Xeon)."]}